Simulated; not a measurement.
{"formula": "Y3VO5(OH)3", "space_group": "P2_1/m", "property": "dielectric response", "method": {"name": "r²SCAN+U (U = 1 eV on V) finite displacements for the vibrations and the Born charges, by forces and Berry phases, and HSE06 perturbation theory for the electronic permittivity, at 0 K, in its magnetic order", "program": "dft", "known_error": "In our tests of this method on magnetic insulators in which HSE06 gave a value, most of them with a U, the electronic permittivity was typically 5% from the measured one (12 crystals, whose mean errors reached 10%), and the static one typically 7% (15, many measured at room temperature, whose mean errors reached 21%), but no tested crystal was molecular or hydrogen-bonded."}, "notes": ["Perturbation theory here doesn't take r²SCAN with spin, so the electronic permittivity is HSE06's, on the same structure.", "Harmonic stretches of bonds to H lie several per cent above the real ones.", "Any group that turns in the real crystal, and would add to the static permittivity, is held here in one orientation.", "The indices and the reflectance, at normal incidence, hold well below the gap and above the vibrations, and the polarisability is by Clausius and Mossotti's relation. A single permittivity is a mean over directions, and the single index and the reflectance follow from the mean electronic permittivity. The principal indices are listed lowest first, and the birefringence is their spread.", "Tensors have x along a and y in the plane of a and b, and a Born tensor is that of the atom at its site's listed position, with a row for each direction of the field. An element's sites are numbered in the structure's order.", "The listed frequencies are harmonic, at Γ and transverse, with each degenerate set given once. Stability away from Γ wasn't calculated.", "The remaining notes are on the crystal's structure and ground state.", "r²SCAN+U can choose the wrong magnetic order, or give one to a crystal that really has none.", "A U can give moments to a compound with one d electron that really has none, as it does the metal SrVO₃, and VO₂, whose ions really pair."], "caution": "The crystal's structure or ground state is in some doubt; see the notes after the results.", "structure": {"cell": {"a": 5.538, "b": 10.292, "c": 5.908, "beta": 105.21}, "sites": [["Y", "2e", 0.229, 0.25, 0.2035], ["Y", "4f", 0.3145, 0.0394, 0.6949], ["V", "2e", 0.8125, 0.25, 0.5399], ["O", "2e", 0.4309, 0.25, 0.894], ["O", "2e", 0.9309, 0.25, 0.8361], ["O", "4f", 0.004, 0.6251, 0.5971], ["O", "4f", 0.2715, 0.02, 0.0639], ["O", "4f", 0.4589, 0.6303, 0.5395], ["H", "2e", 0.6104, 0.25, 0.9139], ["H", "4f", 0.1569, 0.5451, 0.0907]], "relaxed_in": "r²SCAN+U (U = 1 eV on V)", "starting_structure": "a calculated one from the Materials Project"}, "values": {"static_permittivity": 12.3, "electronic_permittivity": 3.59, "ionic_permittivity": 8.67, "refractive_index": 1.9, "principal_refractive_indices": [1.881, 1.896, 1.909], "birefringence": 0.027, "reflectance_below_the_gap": 0.096, "electronic_polarisability_Å3_per_formula_unit": 18.0, "static_permittivity_tensor": [[11.0, 0, 0.8], [0, 14.6, 0], [0.8, 0, 11.2]], "electronic_permittivity_tensor": [[3.64, 0, 0.01], [0, 3.6, 0], [0.01, 0, 3.54]], "born_charges_e": [{"site": "Y1", "mean": 3.86, "tensor": [[3.89, 0, 0.01], [0, 3.27, 0], [0.06, 0, 4.43]]}, {"site": "Y2", "mean": 3.72, "tensor": [[3.6, -0.02, -0.01], [-0.04, 3.98, -0.08], [0.03, 0.07, 3.59]]}, {"site": "V", "mean": 3.41, "tensor": [[3.77, 0, -0.02], [0, 3.34, 0], [0.12, 0, 3.12]]}, {"site": "O1", "mean": -1.71, "tensor": [[-1.51, 0, 0.3], [0, -1.88, 0], [0.28, 0, -1.74]]}, {"site": "O2", "mean": -2.02, "tensor": [[-1.39, 0, -0.49], [0, -1.13, 0], [-0.42, 0, -3.53]]}, {"site": "O3", "mean": -2.23, "tensor": [[-2.6, -0.31, 0.14], [-0.3, -2.4, 0.07], [0.21, 0.1, -1.68]]}, {"site": "O4", "mean": -1.7, "tensor": [[-1.58, 0.18, 0], [0.15, -1.5, -0.02], [-0.04, 0.14, -2.02]]}, {"site": "O5", "mean": -2.26, "tensor": [[-2.6, 0.47, -0.01], [0.5, -2.55, 0.06], [-0.1, 0.12, -1.62]]}, {"site": "H1", "mean": 0.47, "tensor": [[0.66, 0, -0.11], [0, 0.37, 0], [-0.29, 0, 0.38]]}, {"site": "H2", "mean": 0.45, "tensor": [[0.48, 0, 0.03], [-0.03, 0.48, 0.04], [0.02, 0.16, 0.4]]}], "infrared_active_frequencies_cm-1": [82, 107, 141, 160, 165, 184, 188, 196, 209, 229, 253, 265, 266, 277, 279, 280, 309, 320, 338, 346, 371, 389, 404, 419, 459, 471, 484, 498, 513, 523, 548, 575, 591, 687, 720, 732, 789, 843, 855, 3624, 3751, 3758], "permittivity_that_each_adds": [0.73, 0.08, 0.17, 0.82, 0.01, 0.07, 0.2, 0.22, 0.26, 0.68, 0.0, 1.06, 0.57, 0.29, 0.23, 0.03, 0.21, 0.3, 0.43, 0.02, 0.0, 0.1, 0.25, 0.32, 0.13, 0.17, 0.16, 0.05, 0.2, 0.07, 0.37, 0.23, 0.0, 0.02, 0.01, 0.0, 0.04, 0.12, 0.01, 0.0, 0.0, 0.0], "other_optical_frequencies_cm-1": [90, 120, 121, 154, 161, 178, 184, 192, 200, 214, 218, 229, 239, 254, 271, 293, 294, 304, 313, 313, 336, 365, 378, 382, 406, 435, 436, 436, 489, 494, 506, 559, 567, 607, 632, 696, 700, 779, 818, 841, 859, 875, 3624, 3744, 3747], "highest_polar_longitudinal_frequency_cm-1": 3762}, "ground_state": {"method": "r²SCAN+U", "program": "dft", "energy_above_hull_meV_per_atom": 0, "magnetic_order": "ferromagnetic", "kind_of_order_is_decided_in_this_method": false}, "notes_on_the_results": {"notes": ["Of the 8.67 that the ions add to the mean permittivity, 1.06 comes from the vibration at 265 cm⁻¹ (kinetic energy 69% O and 25% Y), 0.82 from that at 160 cm⁻¹ (68% O and 28% Y) and 0.73 from that at 82 cm⁻¹ (69% Y and 28% O). The polar vibrations' mean frequency, weighted by what each adds and taken over inverse squares, is 191 cm⁻¹.", "The lowest optical vibration's kinetic energy is 69% Y and 28% O, and the highest one's 94% H.", "The structure's symmetry forbids piezoelectricity.", "For comparison, the crystal was relaxed again and calculated wholly in PBEsol, with a U of 2.4 eV on V. Its volume there is 1.9% smaller. Its gap on the k-mesh is then 1.90 eV. That gives a mean electronic permittivity of 4.13 and a static one of 13.9, with the lowest vibration at 72 cm⁻¹. That relaxation, and any run in PBEsol with phonons or Berry phases, count in this record's times, but not in its values.", "The remaining notes are on the crystal's structure and ground state.", "The magnetic order is undecided, since the lowest states are too close to rank with confidence.", "The gap depends on the order: in r²SCAN+U and on the same k-points, another state, with opposed spins and no net moment, has a gap that is 0.07 eV wider."]}, "run_times": {"this_property": ["r²SCAN+U finite-difference Γ-point phonons with their ground state (30 atoms, 48 k-points, spin-polarised): 16 min on 16 vCPUs (AMD EPYC).", "r²SCAN+U single point with Berry-phase polarisation, 51 runs (30 atoms, 90 k-points, spin-polarised): 15 to 52 s each on 16 vCPUs, summing to 33 min.", "HSE06 single point (30 atoms, 12 k-points, spin-polarised): 3.9 min on 16 vCPUs (AMD EPYC).", "HSE06 DFPT permittivity and Born charges with their ground state (30 atoms, 12 k-points, further k-points of its own for the field's response, spin-polarised): 4.0 min on 32 vCPUs (AMD EPYC).", "PBEsol+U single point, 2 runs (30 atoms, 32 k-points, spin-polarised): 19 to 23 s each on 4 vCPUs (AMD EPYC).", "PBEsol+U single point (30 atoms, 126 k-points, spin-polarised): 18 s on 16 vCPUs (AMD EPYC).", "PBEsol+U search for the lowest filling of the orbitals (30 atoms, 12 k-points, spin-polarised, light settings): 34 s on 4 vCPUs (AMD EPYC).", "PBEsol+U relaxation (30 atoms, 32 k-points, spin-polarised, 6 steps): 23 s on 16 vCPUs (AMD EPYC).", "PBEsol+U single point with band energies, 3 runs (30 atoms, 126 k-points, spin-polarised): from 19 s (bands at 15 k-points) to 48 s (bands at 98 k-points) on 16 vCPUs (AMD EPYC), summing to 90 s.", "PBEsol+U DFPT Γ-point phonons, permittivity and Born charges with their ground state (30 atoms, 48 k-points, further k-points of its own for the field's response, spin-polarised): 2.6 min on 16 vCPUs (AMD EPYC).", "Together these used 18 vCPU-hours."]}}